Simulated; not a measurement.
{"property": "core-level binding energies and their shifts (XPS)", "surface": "α-quartz SiO₂(0001) with 9.7 geminal silanols per nm²", "species": "AlCl3 (aluminium trichloride), adsorbed whole. Its Al is bonded to 1 O of the surface. It accepts 1 hydrogen bond.", "structure_from": "r²SCAN+rVV10 in our DFT code relaxed it, after a search with a learned potential. It's the lowest structure found in which the adsorbate stays whole, and its reactions, which may lead lower, weren't searched for. In that functional it lies at -1.67 eV from the clean slab and the free adsorbate.", "series": ["Core levels after adsorption of the methylaluminium chlorides on α-quartz SiO₂(0001) with 9.7 geminal silanols per nm², changing the number of Cl", "Core levels after adsorption of compounds of Al on α-quartz SiO₂(0001) with 9.7 geminal silanols per nm², changing the ligands", "Core levels after adsorption of the compounds MCl3 on α-quartz SiO₂(0001) with 9.7 geminal silanols per nm², changing the central atom M", "Core levels after adsorption of AlCl3 on hydroxylated SiO₂, changing its form and face", "Core levels after adsorption of AlCl3 on α-quartz SiO₂(0001), changing how the surface is ended"], "slab": "The slab was cut from the bulk crystal, with five planes of Si. Its lowest layers are held at the bulk's places, and their cut bonds are capped with OH. Its top was annealed with the learned potential PET-MAD-S 1.6, and r²SCAN+rVV10 then chose among several forms. Here its cell has 35 Si, 84 O, 28 H, Al and 3 Cl in all, on 1.44 nm², which makes 0.70 of the added species per nm².", "definition": "A binding energy is the energy that takes one electron out of that atom's core shell, with the other electrons relaxed and the nuclei held, as in the main line of an X-ray photoelectron spectrum (XPS). It counts from the clean face's vacuum level, with the substrate's own lines held where they are on the clean face, as spectra are aligned in practice. A measured spectrum counts from the sample's Fermi level, and so lies several eV lower, so it's the distances between the lines here, the substrate's included, that compare with one. A shift is this line less the other, so that a positive one is a higher binding energy. Its initial-state part is the change in the depth of the shell's Kohn–Sham level without a hole, and its final-state part is the rest, which is negative where the hole is better screened. Satellites, multiplets and vibrations are left out.", "method": "Plane-wave PAW DFT in VASP 6.6.1, in r²SCAN, HSE06 and PBEsol, all on that one structure, with a cutoff of 450 eV, real-space projectors, Gaussian smearing of 0.05 eV, the Γ point, and the Coulomb kernel cut off across the vacuum. The PAW files are Si_GW, O, H, Al_GW and Cl_GW. Each energy is the difference of two self-consistent total energies, with and without the hole (ΔSCF). The hole is spherical and has no spin, and the rest of the core is frozen. The runs have no spin. The electron leaves the slab. Our own classical correction turns the thin slab, with a hole in every cell, into a thick solid with one hole. It treats the hole as a charge in a layered dielectric (after Komsa and Pasquarello, Phys. Rev. Lett. 110, 095505, 2013), whose permittivity is the slab's own answer to a field in r²SCAN. With a hole the bands' fillings are held, with few or no empty bands, so VASP's warnings of too few bands and of their order are expected. The energy is minimised until a step gains under 3 meV, or for at most 16 steps (twice, if those still gain over 30), in PBEsol from the ground state's orbitals, and then in each other functional from the last one's. That aims at the state which grows out of the ground state, though where the hole pulls an empty level down, electrons can drift into it. Charges are Bader's, from critic2, and count the hole's own. They're only a rough guide to a shift, since a hole makes its atom's basin swell, and the border between two atoms of one element moves easily. So a species' gain of Bader electrons overstates what the hole draws from the slab, most of all where its atom is bonded to the surface. A bond here is a distance within about 0.4 Å of the sum of two covalent radii.", "scale": "The calculation gives only differences, so each functional is made to match one measured line of each element, which no shift depends on: Al 2p3/2 at 72.7 eV from the Fermi level in aluminium (as given by Preobrajenski et al., 2021), with HSE06 made to match r²SCAN on AlCl3 gas instead; Cl 2p3/2 at 207.39 eV in HCl gas (as given by Beach, 1985); O 1s at 539.9 eV in H2O gas (as given by Ozaki et al., 2016); Si 2p3/2 at 107.1 eV in SiH4 gas (our estimate from the 107.3 eV that Ozaki et al., 2016 give for Si 2p, which we take for the doublet's centre). ", "known_errors": "Our lab check was on OH, water and small molecules on oxides, half of them on TiO₂. r²SCAN missed 14 measured shifts between two lines of one element in one sample by 0.30 eV on average, or 11% of their mean size (HSE06 by 0.31 eV and PBEsol by 0.29 eV), and by 1.1 at most, and had the right sign in 14 of the 14 of 0.2 eV or more. It missed 4 distances between lines of unlike elements by 0.34 eV on average, or 0.16% (HSE06 by 0.26 eV and PBEsol by 0.53 eV), and by 0.5 at most. That met our own marks. It had no case like this one, with such a species on this sort of substrate, so these values' errors may be larger. The scale of Al is set in a metallic crystal, and carries over to other materials less well. On such scales r²SCAN's binding energies of gases were off from measurements by -0.1 to +0.1 eV for Sn, -1.2 to -0.3 eV for Ti, -1.1 to -0.3 eV for Cr, +0.3 to +0.4 eV for Fe and +0.2 to +0.9 eV for Co (at most 0.3%), and no other element was tested. A distance between such a line and another element's has that error too, and shifts between like compounds should be surer. On the molecules by which we chose the PAW files, r²SCAN's shifts differed on average from those of all-electron PySCF, whose whole core relaxes, by 0.15 eV for Al (6%; 6 molecules; 0.09 eV in the final-state part alone), 0.09 eV for Cl (3%; 7 molecules; 0.03 eV in the final-state part alone), 0.03 eV for O (2%; 8 molecules; 0.05 eV in the final-state part alone) and 0.18 eV for Si (7%; 6 molecules; 0.11 eV in the final-state part alone). In tests on a few insulators and semiconductors, a line moved by 0.03 eV on average and 0.16 at most with the holes twice as far apart, at the same coverage (21 holes, in PBEsol); by 0.03 eV on average and 0.10 at most with a thicker slab (9 holes, in PBEsol); by 0.01 eV on average and 0.08 at most with a finer k-mesh (15 holes, in PBEsol); by 0.03 eV on average and 0.13 at most with a cutoff of 600 eV and exact projectors (9 holes, in r²SCAN). Between our thin slabs of one compound, the distance of the substrate's own lines from each other varies by up to about 0.4 eV (0.7 in SrTiO₃). No shift of a surface species from a free molecule was checked against measurements, and such a one also has the error of the face's vacuum level. The lines are for this coverage, and include the field of the species in the other cells. In three PBEsol tests outside metals, a quarter of the coverage moved a line by 0.14 to 0.37 eV, or 14 to 27% of the species' change to the vacuum level. A line also depends on its structure: bonds 0.02 Å shorter moved one molecule's Hf 4f by 0.22 eV.", "substrate": {"about": "Its own lines are of a hole on one atom near the clean slab's middle, which is only 5 Å under its outermost atoms, moved by their initial-state shifts to the mean of that element's atoms there.", "binding_energy_eV": {"Si 2p3/2": {"r²SCAN": 108.69, "HSE06": 108.74, "PBEsol": 108.44}, "O 1s": {"r²SCAN": 538.0, "HSE06": 537.98, "PBEsol": 537.98}}, "electronic_permittivity_in_the_slab's_middle_in_r²SCAN": 2.4, "change_of_the_vacuum_level_from_the_clean_face's_in_r²SCAN_eV": 0.61}, "lines": [{"line": "Al 2p3/2", "atom": "Al1", "which_is": "Al in AlCl3, bonded to 3 Cl, and to O of the surface", "atoms_like_it_with_itself": 1, "bond_lengths_ang": {"Cl": [2.1, 2.12, 2.13], "surface O": [1.86]}, "height_over_the_clean_face's_outermost_heavy_atom_ang": 1.9, "binding_energy_eV": {"r²SCAN": 80.85, "HSE06": 80.81, "PBEsol": 80.57}, "shifts": [{"from": "free AlCl3's Al bonded to 3 Cl", "eV": {"r²SCAN": -1.79, "HSE06": -1.83, "PBEsol": -1.84}, "initial-state_part_in_r²SCAN_eV": -1.01, "final-state_part_in_r²SCAN_eV": -0.78}], "in_r²SCAN": {"bader_charge_without_and_with_the_hole_e": [2.41, 2.65], "species'_gain_of_bader_electrons_with_the_hole": 0.13, "correction_for_the_hole's_images_already_included_eV": 2.62}}, {"line": "Cl 2p3/2", "atom": "Cl2", "which_is": "Cl in AlCl3, bonded to Al", "atoms_like_it_with_itself": 3, "bond_lengths_ang": {"Al": [2.12]}, "height_over_the_clean_face's_outermost_heavy_atom_ang": 1.9, "binding_energy_eV": {"r²SCAN": 204.76, "HSE06": 204.74, "PBEsol": 204.74}, "shifts": [{"from": "free AlCl3's Cl bonded to Al", "eV": {"r²SCAN": -1.67, "HSE06": -1.69, "PBEsol": -1.7}, "initial-state_part_in_r²SCAN_eV": -0.85, "final-state_part_in_r²SCAN_eV": -0.82}], "in_r²SCAN": {"bader_charge_without_and_with_the_hole_e": [-0.8, 0.03], "species'_gain_of_bader_electrons_with_the_hole": 0.07, "range_of_the_like_atoms'_initial-state_shifts_from_this_one_eV": [-0.21, 0.17], "correction_for_the_hole's_images_already_included_eV": 2.6}}, {"line": "O 1s", "atom": "O3", "which_is": "surface O bonded to H and Si, and to Al of the species", "atoms_like_it_with_itself": 1, "bond_lengths_ang": {"H": [1.01], "Si": [1.69], "species Al": [1.86]}, "hydrogen_bonds": ["donated to O, 1.71 Å from the H"], "height_over_the_clean_face's_outermost_heavy_atom_ang": 0.1, "binding_energy_eV": {"r²SCAN": 539.53, "HSE06": 539.52, "PBEsol": 539.4}, "shifts": [{"from": "the substrate's own line", "eV": {"r²SCAN": 1.52, "HSE06": 1.54, "PBEsol": 1.42}, "initial-state_part_in_r²SCAN_eV": 1.35, "final-state_part_in_r²SCAN_eV": 0.17}], "in_r²SCAN": {"bader_charge_without_and_with_the_hole_e": [-1.57, -0.94], "correction_for_the_hole's_images_already_included_eV": 2.43}}], "agreement_of_the_functionals": {"shifts_whose_sign_they_agree_on": 3, "shifts_whose_sign_they_disagree_on": 0, "their_mean_span": "0.06 eV, or 4% of the shifts' mean size"}, "clean_face's_top_atoms'_binding_energies_in_r²SCAN_eV": ["O bonded to H and Si, 0.3 Å deep: 538.32", "O bonded to 2 Si, 1.5 Å deep: 538.17", "O bonded to 2 Si, 2.3 Å deep: 538.12"], "structure": {"about": "In Å, with z along the outward normal. The atoms with lines are numbered, and the rest of the species and the slab's nearest atoms follow.", "cell_ang": [[12.878, 0.0, 0.0], [-6.439, 11.153, 0.0], [0.0, 0.0, 23.0]], "atoms": ["Al1 0.00 0.00 0.00", "Cl2 2.08 0.42 0.03", "O3 -0.30 -0.24 -1.82", "Cl -1.20 1.72 0.37", "Cl -0.64 -1.79 0.89", "H -1.27 -0.27 -2.06", "Si 0.78 -0.86 -2.96", "H -0.05 2.54 -1.32", "O -0.17 -1.08 -4.24", "O 1.55 -2.11 -2.31", "O -2.97 -0.40 -2.25", "O 1.94 0.16 -3.37", "H 3.54 -1.58 -1.76", "H 1.13 -2.95 -2.03", "O 0.45 2.86 -2.10", "H -3.38 -1.26 -2.01", "H 2.65 3.13 -1.69", "H 4.81 0.35 -1.92", "O -2.56 1.79 -3.38", "O -1.65 -3.01 -3.39", "O 4.49 -1.39 -1.84"]}, "run_times": ["the ground state of a slab in VASP, in PBEsol and then r²SCAN and then HSE06, with its answer to a field (151 atoms): 1,326 s on 16 vCPUs (AMD EPYC).", "a core hole of a slab in VASP, in PBEsol and then r²SCAN and then HSE06, 3 runs (151 atoms): 1,091 to 1,568 s each on 16 vCPUs (AMD EPYC, Intel Xeon)."]}